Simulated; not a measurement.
{"formula": "FrCuHfSe3", "space_group": "P2_1/m", "property": "electric field gradients and quadrupole couplings", "method": {"name": "r²SCAN+rVV10", "program": "dft", "known_error": "In our tests on 74 crystals, 83 quadrupole couplings of various elements lay typically 10% from the measured ones, and within 25% four times in five, though small ones can be far off."}, "notes": ["The gradients are for atoms at rest. Vzz is the tensor's principal value of largest size. A coupling is the size of eQVzz/h, for the isotope's tabulated quadrupole moment Q (Stone, IAEA, INDC(NDS)-0833, 2021). A site's number counts its element's sites in the structure's order.", "Spin–orbit coupling is left out, which can move the gradients at and beside Hf. In our tests it moved some heavy elements' by next to nothing, and Bi's in Bi₂Se₃ by over half.", "We haven't compared a gradient at Fr with measurement, so the known error doesn't cover it.", "The remaining notes are on the crystal's structure and ground state.", "Nearly all the compounds of Fr from which the hull is built are copies of like elements' compounds, so a missing competing phase is likelier than usual.", "r²SCAN+rVV10 puts Cu's and Ag's filled d levels too high, so such a compound's gap is typically 0.6 to 1.1 eV too narrow, and can close."], "structure": {"cell": {"a": 9.383, "b": 3.911, "c": 10.096, "beta": 116.35}, "sites": [["Fr", "2e", 0.2392, 0.25, 0.265], ["Cu", "2e", 0.0821, 0.25, 0.6014], ["Hf", "2e", 0.689, 0.25, 0.1619], ["Se", "2e", 0.126, 0.25, 0.8576], ["Se", "2e", 0.5207, 0.25, 0.8593], ["Se", "2e", 0.7875, 0.25, 0.4457]], "relaxed_in": "r²SCAN+rVV10", "starting_structure": "a guess, made by putting other elements into another crystal's structure, with its cell estimated from like compounds, by learned potentials and a fit to DFT's volumes"}, "values": {"sites": {"Fr": {"Vzz_1e21_V_per_m2": -22.6, "asymmetry": 0.41}, "Cu": {"Vzz_1e21_V_per_m2": 2.11, "asymmetry": 0.04, "Vzz_axis": "at 19° to its shortest bond (to Se)", "isotope": "63Cu", "quadrupole_coupling_size_MHz": 11.2, "highest_NQR_line_MHz": 5.61}, "Hf": {"Vzz_1e21_V_per_m2": -9.45, "asymmetry": 0.39, "isotope": "177Hf", "quadrupole_coupling_size_MHz": 770, "highest_NQR_line_MHz": 162}, "Se1": {"Vzz_1e21_V_per_m2": 7.65, "asymmetry": 0.67}, "Se2": {"Vzz_1e21_V_per_m2": -3.58, "asymmetry": 0.55}, "Se3": {"Vzz_1e21_V_per_m2": -9.4, "asymmetry": 0.65}}}, "ground_state": {"method": "r²SCAN+rVV10", "program": "dft", "energy_above_hull_meV_per_atom": 0, "magnetic_order": "none"}, "notes_on_the_results": {"notes": ["By Löwdin's projections, Cu's d orbitals hold 9.78 electrons, and dxy + dx²−y² − (dxz + dyz)/2 − dz² is +0.04, with z along the axis of Vzz. These counts move charge from anions to cations, so they compare only between sites with like neighbours, and to about 0.03 electron. A positive imbalance makes Vzz more positive, but uneven p orbitals, which aren't counted, often outweigh it."]}, "run_times": {"this_property": ["r²SCAN+rVV10 single point with electric field gradients (12 atoms, 120 k-points): 24 s on 16 vCPUs (Intel Xeon).", "r²SCAN+rVV10 single point (12 atoms, 120 k-points): 32 s on 16 vCPUs (Intel Xeon).", "Together these used 15 vCPU-minutes."]}}